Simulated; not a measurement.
{"formula": "PbI2", "space_group": "R-3m", "property": "spin–orbit splittings at the band edges", "method": {"name": "r²SCAN with spin–orbit coupling", "program": "dft", "known_error": "In our tests on 11 semiconductors with no atom heavier than tellurium, r²SCAN's split-off energies were typically 5% under the measured ones (in Carrier and Wei, arXiv:cond-mat/0403409), while its gaps are usually too narrow, and its spin splittings have had only one test against measurement (Sakano et al., arXiv:1205.3005)."}, "notes": ["The bands, and so the gap, were made self-consistent with spin–orbit coupling, with no atom moved.", "The crystal has an inversion, which with time reversal keeps every level twofold, so no band's spins are split.", "The ground state's gap with the coupling is from another run, whose band edges were sought in another way.", "The remaining notes are on the crystal's structure and ground state.", "Without spin–orbit coupling, the gap in r²SCAN+rVV10 of a halide of Tl or Pb is typically about 10% too narrow.", "With spin–orbit coupling a gap in r²SCAN+rVV10 is usually too narrow, so it needn't be nearer the real one than the gap without."], "values": {"r²SCAN_gap_without_the_coupling_eV": 2.64, "r²SCAN_gap_with_the_coupling_eV": 1.76, "valence_top_at": "Γ", "conduction_bottom_at": "Γ", "valence_spin_splitting_meV": 0, "valence_spin_splitting_coefficient_α_eV_Å": 0, "conduction_spin_splitting_meV": 0, "conduction_spin_splitting_coefficient_α_eV_Å": 0}, "measured": ["Measured on PbI2 (P-3m1): band gap 2.4 eV (approximate).", "Measured on PbI2 (P-3m1): band gap 2.3 eV.", "Measured on PbI2 (hexagonal, P-3m1): band gap 2.32 eV (298 K)."], "structure": {"cell": {"a": 4.56, "c": 42.418}, "sites": [["Pb", "3a", 0, 0, 0], ["Pb", "3b", 0, 0, 0.5], ["I", "6c", 0, 0, 0.1223], ["I", "6c", 0, 0, 0.289]], "relaxed_in": "r²SCAN+rVV10", "starting_structure": "a measured one from the Crystallography Open Database"}, "ground_state": {"method": "r²SCAN+rVV10", "program": "dft", "energy_above_hull_meV_per_atom": 0, "magnetic_order": "none"}, "notes_on_the_results": {"notes": ["Without the coupling, neither edge is a threefold level that lies clear of the other bands, so no split-off energy is given."]}, "run_times": {"this_property": ["r²SCAN single point, 2 runs (6 atoms): 6 s (49 k-points) and 7 s (169 k-points) on 4 vCPUs (AMD EPYC).", "r²SCAN single point with band energies, 2 runs (6 atoms, 49 k-points): 7 s (bands at 18 k-points) and 10 s (bands at 41 k-points) on 4 vCPUs (AMD EPYC).", "r²SCAN+SOC single point with band energies (6 atoms, 49 k-points, with a search for the band edges over many further k-points): 9 s on 16 vCPUs (AMD EPYC).", "Together these used 4.4 vCPU-minutes."]}}